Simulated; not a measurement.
{"formula": "HgIn2Te2Se2", "space_group": "P1", "property": "orbital make-up of the electronic states", "method": {"name": "r²SCAN+rVV10, with Löwdin's projections of the states", "program": "our DFT code", "known_error": "In our tests on 61 crystals, our DFT code and VASP agreed within 0.05 eV on a centre and 1 point on a share nine times in ten, but another choice of orbitals often changes a share by 10 to 60% of itself, and typically moves a centre by 0.1 eV, or by 0.3 for an early metal's d and 0.7 for a metal's p."}, "notes": ["Our DFT code projects the states on free atoms' orbitals, made orthogonal by Löwdin's method, and our own script averages over energy, so counts and shares are approximate.", "A shell's centre is the mean energy of the middle 80% of its filled states, over all its element's atoms, and its marks are the means around their 10% and 90% points. Its count includes its share of the bonds, so a formally empty shell has one too.", "Energies are from the valence-band top, and states are counted down to −17 eV. A shell may have gaps between its marks, so its centre is a mean and needn't be a level. Weight in a distant band can pull a mark far out, and the centre too.", "The shares of the highest filled and the lowest empty state are means over any states that are degenerate with them. Those within 0.3 eV can differ, since a flatter band nearby can outweigh that state.", "The rest of the states lies in shells that aren't named, such as most elements' outer s, or in no orbital, as between the atoms. Most metals' empty p shells aren't projected on, so their neighbours' counts and shares take in part of that weight.", "These states are calculated without spin–orbit coupling, which would split Hg 5d, In 5p, Se 4p and Te 5p.", "The remaining notes are on the crystal's structure and ground state.", "Without spin–orbit coupling, a narrow gap in r²SCAN+rVV10 of a compound of Sb, Te, Hg or Tl can be too wide as well as too narrow.", "With spin–orbit coupling a gap in r²SCAN+rVV10 is usually too narrow, so it needn't be nearer the real one than the gap without."], "caution": "Some of these results are doubtful; see the notes after them.", "structure": {"cell": {"a": 6.029, "b": 6.127, "c": 7.359, "alpha": 113.71, "beta": 113.88, "gamma": 90.1}, "sites": [["Hg", "1a", 0, 0, 0], ["In", "1a", 0.2661, 0.7509, 0.4947], ["In", "1a", 0.4951, 0.5172, 0.9909], ["Te", "1a", 0.0793, 0.141, 0.7091], ["Te", "1a", 0.8546, 0.3718, 0.2795], ["Se", "1a", 0.4054, 0.8975, 0.2616], ["Se", "1a", 0.6314, 0.6006, 0.7274]], "relaxed_in": "r²SCAN+rVV10", "starting_structure": "a calculated one from the Open Quantum Materials Database"}, "values": {"filled_shells": {"Hg 5d": {"electrons_per_atom": 10.0, "centre_eV": -6.66, "lower_mark_eV": -6.8, "upper_mark_eV": -5.8}, "In 5s": {"electrons_per_atom": 1.1, "centre_eV": -5.92, "lower_mark_eV": -11.8, "upper_mark_eV": -3.6}, "In 5p": {"electrons_per_atom": 1.7, "centre_eV": null, "lower_mark_eV": null, "upper_mark_eV": -1.3}, "Te 5s": {"electrons_per_atom": 1.8, "centre_eV": -10.73, "lower_mark_eV": -11.3, "upper_mark_eV": -6.4}, "Te 5p": {"electrons_per_atom": 4.4, "centre_eV": -2.12, "lower_mark_eV": -5.2, "upper_mark_eV": -0.6}, "Se 4p": {"electrons_per_atom": 4.6, "centre_eV": -2.45, "lower_mark_eV": -5.4, "upper_mark_eV": -0.8}}, "shares_within_0.3_eV_of_the_valence_band_top_percent": {"Te 5p": 59, "Se 4p": 30, "In 5p": 4, "Hg 5d": 2, "Te 5s": 2, "the rest": 3}, "shares_within_0.3_eV_of_the_conduction_band_bottom_percent": {"In 5s": 27, "Te 5p": 20, "Se 4p": 17, "Te 5s": 7, "In 5p": 2, "the rest": 27}, "shares_of_the_highest_filled_state_percent": {"Te 5p": 56, "Se 4p": 32, "In 5p": 4, "Hg 5d": 3, "Te 5s": 2, "the rest": 3}, "shares_of_the_lowest_empty_state_percent": {"In 5s": 30, "Te 5p": 17, "Se 4p": 15, "Te 5s": 8, "In 5p": 1, "the rest": 30}}, "ground_state": {"method": "r²SCAN+rVV10", "program": "our DFT code", "energy_above_hull_meV_per_atom": 10, "magnetic_order": "none"}, "notes_on_the_results": {"notes": ["Part of In 5p lies far down, among the s bands, which pull its lower mark down to −12.2 eV, and can pull its centre too, which comes out at −4.71 eV, so neither is given as a value.", "At the conduction-band bottom the band is so light that few k-points lie near it, so the shares within 0.3 eV of it may be off by 10 points."]}, "run_times": {"this_property": ["Our DFT code, r²SCAN+rVV10 single point with density of states (7 atoms, 180 k-points, 900-point k-mesh for the density of states): 78 s on 16 vCPUs (Intel Xeon)."]}}